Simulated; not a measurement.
{"formula": "K2UO4", "space_group": "I4/mmm", "property": "point defect", "of": {"defect": "interstitial K"}, "method": {"name": "HSE06 supercell at one k-point, with the atoms held where r²SCAN left them after a search in PBEsol, and corrected for its size", "program": "VASP 6.6.1, with our DFT code for the band gap and the permittivities, and pydefect 0.10.1 for the correction"}, "notes": ["Charges from +1 to −1 were calculated, in a supercell of 49 atoms whose images lie 9.5 Å apart. There, at one mean-value k-point, away from Γ, VASP relaxed six defect structures with PBEsol, and then, with r²SCAN, the best at each charge that the defect held. A relaxation stops, often at its first step in the second functional, once it is predicted to gain under 4 meV more in the first or 8 meV in the second, and that gain is counted. One that runs out of steps may have up to 50 meV left. The size correction (after Kumagai and Oba) uses a static permittivity of 6.1 to 14.8 by axis.", "Only its likeliest places were calculated, so a lower one may have been missed. Only the nearest neighbours are listed, so longer bonds may be left out.", "The remaining notes are on the crystal's structure and ground state.", "Where empty 5f levels set the gap, that in r²SCAN can be far narrower than a hybrid functional's, and we haven't tested it against measurement.", "With spin–orbit coupling a gap in r²SCAN is usually too narrow, so it needn't be nearer the real one than the gap without."], "caution": "Some of these results are doubtful; see the notes after them.", "structure": {"cell": {"a": 4.34, "c": 13.2}, "sites": [["K", "4e", 0, 0, 0.3491], ["U", "2a", 0, 0, 0], ["O", "4c", 0, 0.5, 0], ["O", "4e", 0, 0, 0.146]], "relaxed_in": "r²SCAN", "starting_structure": "a measured one from the Crystallography Open Database"}, "values": {"host_band_gap_eV": 3.92, "stable_charges": [1, 0], "transition_levels": [{"charges": "+1/0", "above_valence_band_eV": 3.45, "below_conduction_band_eV": 0.47}]}, "ground_state": {"method": "r²SCAN", "program": "our DFT code", "energy_above_hull_meV_per_atom": 0, "magnetic_order": "none"}, "notes_on_the_results": {"notes": ["VASP then ran HSE06 on two of the defect's structures and on the perfect cell, with the atoms held. Those are the states that were stable in r²SCAN or might become so, and the hybrid hasn't tested any other charge. The valence-band top is the perfect cell's highest level, moved by r²SCAN's step from its k-point to the true top, and the gap of 3.9 eV is HSE06's by our DFT code. These values leave out spin–orbit coupling, which narrows the ground state's gap by 0.57 eV.", "As the Fermi level rises through the gap, the defect's charge goes from +1 to 0. (+1/0) lies 3.45 eV above the valence-band top and 0.47 eV below the conduction-band bottom. No negative state was found to be stable in the gap.", "Counting from the valence-band top, the study from r²SCAN's energies, in the same gap, has (+1/0) at 2.81 eV.", "At a charge of +1, it has 6 O at 2.63 to 2.97 Å and 4 K at 2.96 Å. At a charge of 0, with one unpaired electron and 89% of the atoms' spin on one U, it has 6 O at 2.63 to 2.95 Å and 4 K at 2.94 to 2.98 Å.", "At a charge of 0, HSE06 leaves a force of 2.9 eV/Å, net of any in the perfect cell, on an atom, so that state might gain up to some tenths of an eV by relaxing.", "Much of the conduction-band bottom lies on U, whose 5f levels r²SCAN misplaces, so the defect's levels are less sure than usual.", "HSE06 often makes so wide a gap too narrow, by a few tenths of an eV or, in the widest, by over 2 eV, so levels may lie further from one edge or both than is given, and one just inside the true gap may be missed."], "on_the_method": {"known_error": "This sort of defect wasn't checked systematically, but donors' levels deeper than 0.1 eV were 0.3 eV from measured ones on average, and anion vacancies' 0.5 eV."}}, "run_times": {"this_property": ["Our DFT code, r²SCAN single point (7 atoms, 72 k-points): 5 s on 4 vCPUs (AMD EPYC).", "Our DFT code, HSE06 single point (7 atoms, 72 k-points): 16 s on 16 vCPUs (AMD EPYC).", "Our DFT code, r²SCAN single point with band energies (7 atoms, 147 k-points, bands at 4 k-points): 8 s on 4 vCPUs (AMD EPYC).", "Our DFT code, r²SCAN DFPT Γ-point phonons, permittivity and Born charges with their ground state (7 atoms, 147 k-points, 256-point k-mesh for the field's response in a reduced basis, 576-point k-mesh for the sum of the electric susceptibility): 1.9 min on 16 vCPUs (AMD EPYC).", "pydefect, finite-size charge corrections, 7 runs: 2 to 3 s each on 4 vCPUs (AMD EPYC), summing to 17 s.", "Its runs, timed or not, include those on the perfect crystal, and the semilocal search for the defect's structures."]}}